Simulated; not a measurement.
{"formula": "Ti4NbMn", "space_group": "C2/m", "property": "electric field gradients and quadrupole couplings", "method": {"name": "r²SCAN", "program": "dft", "known_error": "In our tests on 74 crystals, 83 quadrupole couplings of various elements lay typically 10% from the measured ones, and within 25% four times in five, though small ones can be far off."}, "notes": ["The gradients are for atoms at rest. Vzz is the tensor's principal value of largest size. A coupling is the size of eQVzz/h, for the isotope's tabulated quadrupole moment Q (Stone, IAEA, INDC(NDS)-0833, 2021). A site's number counts its element's sites in the structure's order."], "caution": "Some of these results are doubtful; see the notes after them.", "values": {"sites": {"Ti1": {"Vzz_1e21_V_per_m2": -0.65, "asymmetry": 0.76, "isotope": "49Ti", "quadrupole_coupling_size_MHz": 3.89, "highest_NQR_line_MHz": 0.783}, "Ti2": {"Vzz_1e21_V_per_m2": -2.0, "asymmetry": 0.74, "isotope": "49Ti", "quadrupole_coupling_size_MHz": 11.9, "highest_NQR_line_MHz": 2.4}, "Nb": {"Vzz_1e21_V_per_m2": 4.07, "asymmetry": 0.77, "Vzz_axis": "along b", "isotope": "93Nb", "quadrupole_coupling_size_MHz": 31.5, "highest_NQR_line_MHz": 4.98}, "Mn": {"Vzz_1e21_V_per_m2": 2.85, "asymmetry": 0.01, "isotope": "55Mn", "quadrupole_coupling_size_MHz": 22.7, "highest_NQR_line_MHz": 6.82}}}, "structure": {"cell": {"a": 9.399, "b": 4.455, "c": 5.493, "beta": 124.09}, "sites": [["Ti", "4i", 0.2971, 0, 0.6577], ["Ti", "4i", 0.3516, 0, 0.1955], ["Nb", "2a", 0, 0, 0], ["Mn", "2c", 0, 0, 0.5]], "relaxed_in": "r²SCAN", "starting_structure": "a guess, made by putting other elements into a known structure and scaling its cell"}, "ground_state": {"method": "r²SCAN", "program": "dft", "energy_above_hull_meV_per_atom": 52, "magnetic_order": "none"}, "notes_on_the_results": {"notes": ["By Löwdin's projections, Nb's d orbitals hold 4.55 electrons, and dxy + dx²−y² − (dxz + dyz)/2 − dz² is −0.07, with z along the axis of Vzz. These counts move charge from anions to cations, so they compare only between sites with like neighbours, and to about 0.03 electron. A positive imbalance makes Vzz more positive, but uneven p orbitals, which aren't counted, often outweigh it.", "At Ti1, Ti2 and Mn, a coarser mesh of k-points may change the gradient by up to a quarter, or by 0.04 × 10²¹ V/m² where it is small."]}, "run_times": {"this_property": ["r²SCAN single point with electric field gradients, 2 runs (6 atoms): 19 s (1,960 k-points) and 33 s (3,888 k-points) on 16 vCPUs (AMD EPYC).", "r²SCAN single point (6 atoms, 972 k-points): 31 s on 4 vCPUs (AMD EPYC).", "Together these used 16 vCPU-minutes."]}}